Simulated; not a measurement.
{"formula": "BaPd2Sb2", "space_group": "P4/nmm", "property": "electron–phonon coupling and superconductivity", "method": {"name": "An attempt at harmonic phonons and their coupling to the electrons by linear response in r²SCAN, without spin–orbit coupling", "program": "dft", "known_error": "In our tests, several metals that have been made had an imaginary phonon in PBEsol, and of the 48 that didn't, three had one in r²SCAN."}, "structure": {"origin_choice": 2, "cell": {"a": 4.771, "c": 10.791}, "sites": [["Ba", "2c", 0.25, 0.25, 0.2442], ["Pd", "2a", 0.75, 0.25, 0], ["Pd", "2c", 0.25, 0.25, 0.6231], ["Sb", "2b", 0.75, 0.25, 0.5], ["Sb", "2c", 0.25, 0.25, 0.8773]], "relaxed_in": "r²SCAN", "starting_structure": "a calculated one from the Materials Project"}, "values": {"electron_phonon_coupling_lambda": null, "superconducting_temperature_K": null}, "ground_state": {"method": "r²SCAN", "program": "dft", "energy_above_hull_meV_per_atom": 0, "magnetic_order": "none"}, "notes_on_the_results": {"notes": ["No value is given. In r²SCAN it has an imaginary harmonic phonon, of 2.0i meV at Γ. The crystal may distort, or be held by its atoms' own motion, or the functional may be wrong. A mode this small can also come from too few k-points. Over the two modes of that frequency, Pd has 73% of the atoms' mean square displacement and Sb 26%. That displacement is 100% in the plane of a and b. Of the mean square motion between Pd and its nearest neighbours (Sb), 4% is along the bonds and the rest across them. The interpolated phonons have a larger imaginary one, of 2.8i meV, which may be a real instability or the interpolation's fault."]}, "run_times": {"this_property": ["r²SCAN single point, 2 runs (10 atoms): 12 s (75 k-points) and 19 s (384 k-points) on 4 vCPUs (AMD EPYC).", "r²SCAN relaxation (10 atoms, 192 k-points, 2 steps): 8 s on 16 vCPUs (AMD EPYC).", "r²SCAN DFPT electron–phonon coupling with its ground state, Boltzmann resistivity and Eliashberg equations, completed despite an imaginary phonon (10 atoms, 64 k-points, 8-point q-mesh, 1,728-point fine k- and q-mesh): 46 min on 60 vCPUs (Intel Xeon).", "Together these used 46 vCPU-hours."]}}